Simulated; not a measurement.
{"series": "S on the dangling bonds in a stack of SiO₂ on Si₃N₄", "what_changes": "the site", "about": "These values are gathered from the members' own records, and the series may have further members that aren't given here. A pair of members is compared in the methods that have both. The methods disagree on it if two put it in opposite orders, each by more than any stated margin, and it's otherwise too close to tell if one is within that margin. Signs are counted likewise. A percentage is null where the mean size is within the margin. Agreement between methods doesn't show that they're right.", "quantities": [{"quantity": "the binding energy against the free atoms or radicals, in eV, with the Fermi level at mid-gap in amorphous Si₃N₄", "methods_and_checks": ["Plane-wave PAW DFT, with waves that fade out about a cutoff of 510 eV and end at 561, the one k-point (¼, ¼, ¼) and 0.01 eV of Gaussian smearing. The meta-GGA r²SCAN and the screened hybrid HSE06 each relaxed all the atoms, at a fixed lattice. The learned potential PET-MAD proposed the forms. Each defect is in its lowest held charge, and a group such as OH is whole unless a note says otherwise. A layer's band edges are calculated apart, in the same functional on a k-mesh, and lined up by the potential at its inner atoms. They are the bulk material's, and lack a thin layer's confinement, though a monolayer's are those of the lone sheet. A crystal's have r²SCAN's shift from spin–orbit coupling, which nothing else has, and a glass's lie in the tails of its bands. Against 10 measured activation energies of H₂'s reaction with dangling bonds and of the H's loss, with zero-point terms, HSE06 was 0.35 eV off on average (16% of their size). That missed our marks, but beat predicting no change between like cases. The others' mean misses were: HISS 0.36 eV (17%), r²SCAN 0.39 eV (18%). At the Si and Ge of a channel, its barriers counted from H₂ in the gas were on average 0.33 eV too low (21%), and its energies to free an H atom 0.48 eV too high (18%). Some of the measured barriers count from H₂ dissolved in the oxide, which could move that first error by 0.1 eV (6%) either way. Those are all in Si, SiGe, SiC or SiO₂, and no other material's, passivant's or step's energy was checked. r²SCAN's anharmonic X–H stretches were on average 2.6% from 12 measured ones, some of them on free surfaces. That failed our check, as it did no better between like cases than predicting no change. Against 10 measured levels of dangling bonds at Si and SiC under SiO₂, HSE06 was 0.58 eV off on average (28% of the gap). That failed our check, as it did no better between like cases than predicting no change. On Si its +1/0 levels were on average 0.31 eV too low (28%), and its 0/−1 levels 0.13 eV too high (12%). On SiC those of a C adatom over a second-layer C, which may not be the measured centre, were 2.01 eV too high (62%). Against 46 measured levels of main-group defects in bulk crystals, placed in the middle of such stacks' channels, HSE06 gave a value for 43, and was 0.13 eV off on average (7% of the gap). That missed our marks, but beat predicting no change between like cases. Against 24 measured levels of transition metals placed likewise, HSE06 was 0.18 eV off on average (13% of the gap). That passed our check. Against 9 measured levels in insulators, which are less surely assigned, HSE06 gave a value for 7, and was 0.54 eV off on average (8% of the insulator's calculated gap), mostly too low. That missed our marks, but beat predicting no change between like cases. Against 36 measured valence offsets at insulators, HSE06 was 0.73 eV off on average (36% of their size), mostly too low. That missed our marks, but beat predicting no change between like cases. HSE06's isotropic hyperfine couplings were a median of 22% from 9 measured ones. That missed our marks, but beat predicting no change between like cases. For SiO₂ on Si₃N₄, the HSE06 barrier for holes from amorphous Si₃N₄ into amorphous SiO₂, as a mean over its interfaces, is 0.28 eV (11%) under one laboratory's measurement. At the nitride's K centre (a dangling bond on Si with three N behind it), HSE06 had the neutral's spin on that Si, as measured, at 6 of 6 sites, and the measured negative U at 2 of 6 sites (with no value at 1). The mean of its two levels was 1.22 eV too low (27% of the gap). This is no independent check. "], "members": [{"member": "a dangling bond on Si, backed by three N, at H91, 6.8 Å into the amorphous Si₃N₄ from interface 1, Si₃N₄ under SiO₂", "note": "At mid-gap HSE06 has the charge +1 when bare, and +1 with the passivant. The stack was built round an H atom at this site, so a larger passivant may have less room than one that was there as the insulator grew. In HSE06 the passivant isn't only a cap, as it also bonds to other atoms: in charge +2 and 0, N65; in charge +1 and −1, N65 and Si163; in charge −2, Si163; in charge −3, Si163 and Si185. Such a charge's energies aren't those of one bond. In HSE06's charge +4 the passivant has left the defect's own atoms, and bonds to N9 and N65. In HSE06's charge +3 the passivant has left the defect's own atoms, and bonds to N9 and N65. Bare: In r²SCAN charge 0 lies 0.72 eV lower, by its relaxation alone, once the defect has moved to a site nearby, which isn't counted here. With the passivant: In HSE06's charge +4 and +3 every held start rebonded, so that the defect left the site at which it was made, or spread into the glass. A level to a charge that stayed includes that rearrangement, which needn't be undone when the carrier returns. With the passivant: In HSE06's charge +4 the defect's rebonding has left Si123 short of a bond, about 4 Å away and 0.8 Å into the amorphous Si₃N₄ from interface 2, Si₃N₄ under SiO₂. In HSE06's charge +4, +3, +2 and 0 the defect's rebonding has left Si163 short of a bond, about 4 Å away and 5.0 Å into the amorphous Si₃N₄ from interface 1, Si₃N₄ under SiO₂. In charge 0 an unpaired electron is centred there. A carrier on such an atom counts as staying at the defect, but the place given and the model of the images don't follow it there. ", "HSE06": 2.12, "HISS": 2.07}, {"member": "a dangling bond on Si, backed by three N, at H95, 2.0 Å into the amorphous Si₃N₄ from interface 1, Si₃N₄ under SiO₂", "note": "At mid-gap HSE06 has the charge 0 when bare, and −1 with the passivant. The stack was built round an H atom at this site, so a larger passivant may have less room than one that was there as the insulator grew. In HSE06 the passivant isn't only a cap, as it also bonds to other atoms: in charge +1, N88. Such a charge's energies aren't those of one bond.", "HSE06": 4.43, "HISS": 4.33, "r²SCAN": 4.84}, {"member": "a dangling bond on Si, backed by two N and one O, at H93, 0.7 Å into the amorphous Si₃N₄ from interface 2, Si₃N₄ under SiO₂", "note": "At mid-gap HSE06 has the charge 0 when bare, and −1 with the passivant. The stack was built round an H atom at this site, so a larger passivant may have less room than one that was there as the insulator grew. In HSE06 the passivant isn't only a cap, as it also bonds to other atoms: in charge +1, O224. Such a charge's energies aren't those of one bond. With the passivant: In r²SCAN charge +1 lies 1.17 eV lower, by its relaxation alone, once the defect has moved to a site nearby, which isn't counted here.", "HSE06": 3.53, "HISS": 3.39, "r²SCAN": 3.92}], "agreement": {"margin": 0.05, "all methods": {"on_each_member's_sign": {"agree": 3, "disagree": 0}, "on_each_pair's_order": {"agree": 3, "disagree": 0}}, "HISS against HSE06": {"on_each_member's_sign": {"agree": 3, "disagree": 0}, "on_each_pair's_order": {"agree": 3, "disagree": 0}, "mean_difference": -0.0967, "mean_absolute_difference_as_percent_of_the_mean_size": 2.9, "mean_absolute_difference_in_changes_between_members_as_percent_of_their_mean_size": 3.9}, "r²SCAN against HSE06": {"on_each_member's_sign": {"agree": 2, "disagree": 0}, "on_each_pair's_order": {"agree": 1, "disagree": 0}, "mean_difference": 0.4, "mean_absolute_difference_as_percent_of_the_mean_size": 10.1, "mean_absolute_difference_in_changes_between_members_as_percent_of_their_mean_size": 2.2}}}, {"quantity": "the energy that passivation takes up, in eV, with atoms exchanged with their elements and the Fermi level at mid-gap in amorphous Si₃N₄", "methods_and_checks": ["Plane-wave PAW DFT, with waves that fade out about a cutoff of 510 eV and end at 561, the one k-point (¼, ¼, ¼) and 0.01 eV of Gaussian smearing. The meta-GGA r²SCAN and the screened hybrid HSE06 each relaxed all the atoms, at a fixed lattice. The learned potential PET-MAD proposed the forms. Each defect is in its lowest held charge, and a group such as OH is whole unless a note says otherwise. A layer's band edges are calculated apart, in the same functional on a k-mesh, and lined up by the potential at its inner atoms. They are the bulk material's, and lack a thin layer's confinement, though a monolayer's are those of the lone sheet. A crystal's have r²SCAN's shift from spin–orbit coupling, which nothing else has, and a glass's lie in the tails of its bands. Against 10 measured activation energies of H₂'s reaction with dangling bonds and of the H's loss, with zero-point terms, HSE06 was 0.35 eV off on average (16% of their size). That missed our marks, but beat predicting no change between like cases. The others' mean misses were: HISS 0.36 eV (17%), r²SCAN 0.39 eV (18%). At the Si and Ge of a channel, its barriers counted from H₂ in the gas were on average 0.33 eV too low (21%), and its energies to free an H atom 0.48 eV too high (18%). Some of the measured barriers count from H₂ dissolved in the oxide, which could move that first error by 0.1 eV (6%) either way. Those are all in Si, SiGe, SiC or SiO₂, and no other material's, passivant's or step's energy was checked. r²SCAN's anharmonic X–H stretches were on average 2.6% from 12 measured ones, some of them on free surfaces. That failed our check, as it did no better between like cases than predicting no change. Against 10 measured levels of dangling bonds at Si and SiC under SiO₂, HSE06 was 0.58 eV off on average (28% of the gap). That failed our check, as it did no better between like cases than predicting no change. On Si its +1/0 levels were on average 0.31 eV too low (28%), and its 0/−1 levels 0.13 eV too high (12%). On SiC those of a C adatom over a second-layer C, which may not be the measured centre, were 2.01 eV too high (62%). Against 46 measured levels of main-group defects in bulk crystals, placed in the middle of such stacks' channels, HSE06 gave a value for 43, and was 0.13 eV off on average (7% of the gap). That missed our marks, but beat predicting no change between like cases. Against 24 measured levels of transition metals placed likewise, HSE06 was 0.18 eV off on average (13% of the gap). That passed our check. Against 9 measured levels in insulators, which are less surely assigned, HSE06 gave a value for 7, and was 0.54 eV off on average (8% of the insulator's calculated gap), mostly too low. That missed our marks, but beat predicting no change between like cases. Against 36 measured valence offsets at insulators, HSE06 was 0.73 eV off on average (36% of their size), mostly too low. That missed our marks, but beat predicting no change between like cases. HSE06's isotropic hyperfine couplings were a median of 22% from 9 measured ones. That missed our marks, but beat predicting no change between like cases. For SiO₂ on Si₃N₄, the HSE06 barrier for holes from amorphous Si₃N₄ into amorphous SiO₂, as a mean over its interfaces, is 0.28 eV (11%) under one laboratory's measurement. At the nitride's K centre (a dangling bond on Si with three N behind it), HSE06 had the neutral's spin on that Si, as measured, at 6 of 6 sites, and the measured negative U at 2 of 6 sites (with no value at 1). The mean of its two levels was 1.22 eV too low (27% of the gap). This is no independent check. "], "members": [{"member": "a dangling bond on Si, backed by three N, at H91, 6.8 Å into the amorphous Si₃N₄ from interface 1, Si₃N₄ under SiO₂", "note": "At mid-gap HSE06 has the charge +1 when bare, and +1 with the passivant. The stack was built round an H atom at this site, so a larger passivant may have less room than one that was there as the insulator grew. In HSE06 the passivant isn't only a cap, as it also bonds to other atoms: in charge +2 and 0, N65; in charge +1 and −1, N65 and Si163; in charge −2, Si163; in charge −3, Si163 and Si185. Such a charge's energies aren't those of one bond. In HSE06's charge +4 the passivant has left the defect's own atoms, and bonds to N9 and N65. In HSE06's charge +3 the passivant has left the defect's own atoms, and bonds to N9 and N65. Bare: In r²SCAN charge 0 lies 0.72 eV lower, by its relaxation alone, once the defect has moved to a site nearby, which isn't counted here. With the passivant: In HSE06's charge +4 and +3 every held start rebonded, so that the defect left the site at which it was made, or spread into the glass. A level to a charge that stayed includes that rearrangement, which needn't be undone when the carrier returns. With the passivant: In HSE06's charge +4 the defect's rebonding has left Si123 short of a bond, about 4 Å away and 0.8 Å into the amorphous Si₃N₄ from interface 2, Si₃N₄ under SiO₂. In HSE06's charge +4, +3, +2 and 0 the defect's rebonding has left Si163 short of a bond, about 4 Å away and 5.0 Å into the amorphous Si₃N₄ from interface 1, Si₃N₄ under SiO₂. In charge 0 an unpaired electron is centred there. A carrier on such an atom counts as staying at the defect, but the place given and the model of the images don't follow it there. ", "HSE06": 0.72, "HISS": 0.62}, {"member": "a dangling bond on Si, backed by three N, at H95, 2.0 Å into the amorphous Si₃N₄ from interface 1, Si₃N₄ under SiO₂", "note": "At mid-gap HSE06 has the charge 0 when bare, and −1 with the passivant. The stack was built round an H atom at this site, so a larger passivant may have less room than one that was there as the insulator grew. In HSE06 the passivant isn't only a cap, as it also bonds to other atoms: in charge +1, N88. Such a charge's energies aren't those of one bond.", "HSE06": -1.59, "HISS": -1.64, "r²SCAN": -1.89}, {"member": "a dangling bond on Si, backed by two N and one O, at H93, 0.7 Å into the amorphous Si₃N₄ from interface 2, Si₃N₄ under SiO₂", "note": "At mid-gap HSE06 has the charge 0 when bare, and −1 with the passivant. The stack was built round an H atom at this site, so a larger passivant may have less room than one that was there as the insulator grew. In HSE06 the passivant isn't only a cap, as it also bonds to other atoms: in charge +1, O224. Such a charge's energies aren't those of one bond. With the passivant: In r²SCAN charge +1 lies 1.17 eV lower, by its relaxation alone, once the defect has moved to a site nearby, which isn't counted here.", "HSE06": -0.69, "HISS": -0.7, "r²SCAN": -0.97}], "agreement": {"margin": 0.05, "all methods": {"on_each_member's_sign": {"agree": 3, "disagree": 0}, "on_each_pair's_order": {"agree": 3, "disagree": 0}}, "HISS against HSE06": {"on_each_member's_sign": {"agree": 3, "disagree": 0}, "on_each_pair's_order": {"agree": 3, "disagree": 0}, "mean_difference": -0.0533, "mean_absolute_difference_as_percent_of_the_mean_size": 5.3, "mean_absolute_difference_in_changes_between_members_as_percent_of_their_mean_size": 3.9}, "r²SCAN against HSE06": {"on_each_member's_sign": {"agree": 2, "disagree": 0}, "on_each_pair's_order": {"agree": 1, "disagree": 0}, "mean_difference": -0.29, "mean_absolute_difference_as_percent_of_the_mean_size": 25.4, "mean_absolute_difference_in_changes_between_members_as_percent_of_their_mean_size": 2.2}}}, {"quantity": "the level +1/0 with the passivant, in eV over the valence edge of amorphous Si₃N₄", "methods_and_checks": ["Plane-wave PAW DFT, with waves that fade out about a cutoff of 510 eV and end at 561, the one k-point (¼, ¼, ¼) and 0.01 eV of Gaussian smearing. The meta-GGA r²SCAN and the screened hybrid HSE06 each relaxed all the atoms, at a fixed lattice. The learned potential PET-MAD proposed the forms. Each defect is in its lowest held charge, and a group such as OH is whole unless a note says otherwise. A layer's band edges are calculated apart, in the same functional on a k-mesh, and lined up by the potential at its inner atoms. They are the bulk material's, and lack a thin layer's confinement, though a monolayer's are those of the lone sheet. A crystal's have r²SCAN's shift from spin–orbit coupling, which nothing else has, and a glass's lie in the tails of its bands. Against 10 measured activation energies of H₂'s reaction with dangling bonds and of the H's loss, with zero-point terms, HSE06 was 0.35 eV off on average (16% of their size). That missed our marks, but beat predicting no change between like cases. The others' mean misses were: HISS 0.36 eV (17%), r²SCAN 0.39 eV (18%). At the Si and Ge of a channel, its barriers counted from H₂ in the gas were on average 0.33 eV too low (21%), and its energies to free an H atom 0.48 eV too high (18%). Some of the measured barriers count from H₂ dissolved in the oxide, which could move that first error by 0.1 eV (6%) either way. Those are all in Si, SiGe, SiC or SiO₂, and no other material's, passivant's or step's energy was checked. r²SCAN's anharmonic X–H stretches were on average 2.6% from 12 measured ones, some of them on free surfaces. That failed our check, as it did no better between like cases than predicting no change. Against 10 measured levels of dangling bonds at Si and SiC under SiO₂, HSE06 was 0.58 eV off on average (28% of the gap). That failed our check, as it did no better between like cases than predicting no change. On Si its +1/0 levels were on average 0.31 eV too low (28%), and its 0/−1 levels 0.13 eV too high (12%). On SiC those of a C adatom over a second-layer C, which may not be the measured centre, were 2.01 eV too high (62%). Against 46 measured levels of main-group defects in bulk crystals, placed in the middle of such stacks' channels, HSE06 gave a value for 43, and was 0.13 eV off on average (7% of the gap). That missed our marks, but beat predicting no change between like cases. Against 24 measured levels of transition metals placed likewise, HSE06 was 0.18 eV off on average (13% of the gap). That passed our check. Against 9 measured levels in insulators, which are less surely assigned, HSE06 gave a value for 7, and was 0.54 eV off on average (8% of the insulator's calculated gap), mostly too low. That missed our marks, but beat predicting no change between like cases. Against 36 measured valence offsets at insulators, HSE06 was 0.73 eV off on average (36% of their size), mostly too low. That missed our marks, but beat predicting no change between like cases. HSE06's isotropic hyperfine couplings were a median of 22% from 9 measured ones. That missed our marks, but beat predicting no change between like cases. For SiO₂ on Si₃N₄, the HSE06 barrier for holes from amorphous Si₃N₄ into amorphous SiO₂, as a mean over its interfaces, is 0.28 eV (11%) under one laboratory's measurement. At the nitride's K centre (a dangling bond on Si with three N behind it), HSE06 had the neutral's spin on that Si, as measured, at 6 of 6 sites, and the measured negative U at 2 of 6 sites (with no value at 1). The mean of its two levels was 1.22 eV too low (27% of the gap). This is no independent check. "], "members": [{"member": "a dangling bond on Si, backed by three N, at H91, 6.8 Å into the amorphous Si₃N₄ from interface 1, Si₃N₄ under SiO₂", "note": "In HSE06 these two charges are never the lowest together. The stack was built round an H atom at this site, so a larger passivant may have less room than one that was there as the insulator grew. In HSE06 the passivant isn't only a cap, as it also bonds to other atoms: in charge +2 and 0, N65; in charge +1 and −1, N65 and Si163; in charge −2, Si163; in charge −3, Si163 and Si185. Such a charge's energies aren't those of one bond. In HSE06's charge +4 the passivant has left the defect's own atoms, and bonds to N9 and N65. In HSE06's charge +3 the passivant has left the defect's own atoms, and bonds to N9 and N65. Bare: In r²SCAN charge 0 lies 0.72 eV lower, by its relaxation alone, once the defect has moved to a site nearby, which isn't counted here. With the passivant: In HSE06's charge +4 and +3 every held start rebonded, so that the defect left the site at which it was made, or spread into the glass. A level to a charge that stayed includes that rearrangement, which needn't be undone when the carrier returns. With the passivant: In HSE06's charge +4 the defect's rebonding has left Si123 short of a bond, about 4 Å away and 0.8 Å into the amorphous Si₃N₄ from interface 2, Si₃N₄ under SiO₂. In HSE06's charge +4, +3, +2 and 0 the defect's rebonding has left Si163 short of a bond, about 4 Å away and 5.0 Å into the amorphous Si₃N₄ from interface 1, Si₃N₄ under SiO₂. In charge 0 an unpaired electron is centred there. A carrier on such an atom counts as staying at the defect, but the place given and the model of the images don't follow it there. ", "HSE06": 2.63, "HISS": 3.12, "TASK": 2.11, "r²SCAN": 1.9}, {"member": "a dangling bond on Si, backed by three N, at H95, 2.0 Å into the amorphous Si₃N₄ from interface 1, Si₃N₄ under SiO₂", "note": "The stack was built round an H atom at this site, so a larger passivant may have less room than one that was there as the insulator grew. In HSE06 the passivant isn't only a cap, as it also bonds to other atoms: in charge +1, N88. Such a charge's energies aren't those of one bond.", "HSE06": 0.98, "HISS": 1.32, "TASK": 0.15, "r²SCAN": 0.14}, {"member": "a dangling bond on Si, backed by two N and one O, at H93, 0.7 Å into the amorphous Si₃N₄ from interface 2, Si₃N₄ under SiO₂", "note": "The stack was built round an H atom at this site, so a larger passivant may have less room than one that was there as the insulator grew. In HSE06 the passivant isn't only a cap, as it also bonds to other atoms: in charge +1, O224. Such a charge's energies aren't those of one bond. With the passivant: In r²SCAN charge +1 lies 1.17 eV lower, by its relaxation alone, once the defect has moved to a site nearby, which isn't counted here.", "HSE06": -0.04, "HISS": 0.25, "TASK": -1.02, "r²SCAN": -0.77}], "agreement": {"margin": 0.05, "HISS against HSE06": {"on_each_member's_sign": {"agree": 2, "disagree": 0, "too_close_to_tell": 1}, "on_each_pair's_order": {"agree": 3, "disagree": 0}, "mean_difference": 0.373, "mean_absolute_difference_as_percent_of_the_mean_size": 30.7, "mean_absolute_difference_in_changes_between_members_as_percent_of_their_mean_size": 7.5}, "TASK against HSE06": {"on_each_member's_sign": {"agree": 2, "disagree": 0, "too_close_to_tell": 1}, "on_each_pair's_order": {"agree": 3, "disagree": 0}, "mean_difference": -0.777, "mean_absolute_difference_as_percent_of_the_mean_size": 63.8, "mean_absolute_difference_in_changes_between_members_as_percent_of_their_mean_size": 17.2}, "r²SCAN against HSE06": {"on_each_member's_sign": {"agree": 2, "disagree": 0, "too_close_to_tell": 1}, "on_each_pair's_order": {"agree": 3, "disagree": 0}, "mean_difference": -0.767, "mean_absolute_difference_as_percent_of_the_mean_size": 63.0, "mean_absolute_difference_in_changes_between_members_as_percent_of_their_mean_size": 4.1}}}, {"quantity": "the level 0/−1 with the passivant, in eV over the valence edge of amorphous Si₃N₄", "methods_and_checks": ["Plane-wave PAW DFT, with waves that fade out about a cutoff of 510 eV and end at 561, the one k-point (¼, ¼, ¼) and 0.01 eV of Gaussian smearing. The meta-GGA r²SCAN and the screened hybrid HSE06 each relaxed all the atoms, at a fixed lattice. The learned potential PET-MAD proposed the forms. Each defect is in its lowest held charge, and a group such as OH is whole unless a note says otherwise. A layer's band edges are calculated apart, in the same functional on a k-mesh, and lined up by the potential at its inner atoms. They are the bulk material's, and lack a thin layer's confinement, though a monolayer's are those of the lone sheet. A crystal's have r²SCAN's shift from spin–orbit coupling, which nothing else has, and a glass's lie in the tails of its bands. Against 10 measured activation energies of H₂'s reaction with dangling bonds and of the H's loss, with zero-point terms, HSE06 was 0.35 eV off on average (16% of their size). That missed our marks, but beat predicting no change between like cases. The others' mean misses were: HISS 0.36 eV (17%), r²SCAN 0.39 eV (18%). At the Si and Ge of a channel, its barriers counted from H₂ in the gas were on average 0.33 eV too low (21%), and its energies to free an H atom 0.48 eV too high (18%). Some of the measured barriers count from H₂ dissolved in the oxide, which could move that first error by 0.1 eV (6%) either way. Those are all in Si, SiGe, SiC or SiO₂, and no other material's, passivant's or step's energy was checked. r²SCAN's anharmonic X–H stretches were on average 2.6% from 12 measured ones, some of them on free surfaces. That failed our check, as it did no better between like cases than predicting no change. Against 10 measured levels of dangling bonds at Si and SiC under SiO₂, HSE06 was 0.58 eV off on average (28% of the gap). That failed our check, as it did no better between like cases than predicting no change. On Si its +1/0 levels were on average 0.31 eV too low (28%), and its 0/−1 levels 0.13 eV too high (12%). On SiC those of a C adatom over a second-layer C, which may not be the measured centre, were 2.01 eV too high (62%). Against 46 measured levels of main-group defects in bulk crystals, placed in the middle of such stacks' channels, HSE06 gave a value for 43, and was 0.13 eV off on average (7% of the gap). That missed our marks, but beat predicting no change between like cases. Against 24 measured levels of transition metals placed likewise, HSE06 was 0.18 eV off on average (13% of the gap). That passed our check. Against 9 measured levels in insulators, which are less surely assigned, HSE06 gave a value for 7, and was 0.54 eV off on average (8% of the insulator's calculated gap), mostly too low. That missed our marks, but beat predicting no change between like cases. Against 36 measured valence offsets at insulators, HSE06 was 0.73 eV off on average (36% of their size), mostly too low. That missed our marks, but beat predicting no change between like cases. HSE06's isotropic hyperfine couplings were a median of 22% from 9 measured ones. That missed our marks, but beat predicting no change between like cases. For SiO₂ on Si₃N₄, the HSE06 barrier for holes from amorphous Si₃N₄ into amorphous SiO₂, as a mean over its interfaces, is 0.28 eV (11%) under one laboratory's measurement. At the nitride's K centre (a dangling bond on Si with three N behind it), HSE06 had the neutral's spin on that Si, as measured, at 6 of 6 sites, and the measured negative U at 2 of 6 sites (with no value at 1). The mean of its two levels was 1.22 eV too low (27% of the gap). This is no independent check. "], "members": [{"member": "a dangling bond on Si, backed by three N, at H95, 2.0 Å into the amorphous Si₃N₄ from interface 1, Si₃N₄ under SiO₂", "note": "The stack was built round an H atom at this site, so a larger passivant may have less room than one that was there as the insulator grew. In HSE06 the passivant isn't only a cap, as it also bonds to other atoms: in charge +1, N88. Such a charge's energies aren't those of one bond.", "HSE06": 1.49, "HISS": 1.99, "TASK": 0.9, "r²SCAN": 0.87}, {"member": "a dangling bond on Si, backed by two N and one O, at H93, 0.7 Å into the amorphous Si₃N₄ from interface 2, Si₃N₄ under SiO₂", "note": "The stack was built round an H atom at this site, so a larger passivant may have less room than one that was there as the insulator grew. In HSE06 the passivant isn't only a cap, as it also bonds to other atoms: in charge +1, O224. Such a charge's energies aren't those of one bond. With the passivant: In r²SCAN charge +1 lies 1.17 eV lower, by its relaxation alone, once the defect has moved to a site nearby, which isn't counted here.", "HSE06": 1.81, "HISS": 2.37, "TASK": 1.01, "r²SCAN": 1.16}], "agreement": {"margin": 0.05, "HISS against HSE06": {"on_each_member's_sign": {"agree": 2, "disagree": 0}, "on_each_pair's_order": {"agree": 1, "disagree": 0}, "mean_difference": 0.53, "mean_absolute_difference_as_percent_of_the_mean_size": 32.1, "mean_absolute_difference_in_changes_between_members_as_percent_of_their_mean_size": 18.8}, "TASK against HSE06": {"on_each_member's_sign": {"agree": 2, "disagree": 0}, "on_each_pair's_order": {"agree": 1, "disagree": 0}, "mean_difference": -0.695, "mean_absolute_difference_as_percent_of_the_mean_size": 42.1, "mean_absolute_difference_in_changes_between_members_as_percent_of_their_mean_size": 65.6}, "r²SCAN against HSE06": {"on_each_member's_sign": {"agree": 2, "disagree": 0}, "on_each_pair's_order": {"agree": 1, "disagree": 0}, "mean_difference": -0.635, "mean_absolute_difference_as_percent_of_the_mean_size": 38.5, "mean_absolute_difference_in_changes_between_members_as_percent_of_their_mean_size": 9.4}}}]}